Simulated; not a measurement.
{"formula": "V2OF5", "space_group": "P1", "property": "electric field gradients and quadrupole couplings", "method": {"name": "r²SCAN+U (U = 1 eV on V)", "program": "dft", "known_error": "In our tests on 74 crystals, none a known magnet or with a U, 83 quadrupole couplings lay typically 10% from the measured ones, but small ones can be far off, and in four salts with nearly degenerate d orbitals Fe's Mössbauer splittings were mostly 1.6 to 3 times too large."}, "notes": ["The gradients are for atoms at rest. Vzz is the tensor's principal value of largest size. A coupling is the size of eQVzz/h, for the isotope's tabulated quadrupole moment Q (Stone, IAEA, INDC(NDS)-0833, 2021). A site's number counts its element's sites in the structure's order.", "The gradients are those of the magnetic state, whose order, uneven filling of the orbitals or slight distortion can give a site a gradient or an asymmetry that the structure's symmetry forbids. Where it makes a site's atoms differ, the largest is given. An NQR line leaves out the hyperfine field of that order, which would split it.", "The remaining notes are on the crystal's structure and ground state.", "In our tests on five chlorides and bromides, the gap in r²SCAN with a U was up to 1.5 eV too narrow. We have tested no fluoride, whose gap may be several eV too narrow.", "r²SCAN+U can choose the wrong magnetic order, or give one to a crystal that really has none."], "caution": "Some of these results are doubtful; see the notes after them.", "structure": {"cell": {"a": 5.137, "b": 5.326, "c": 12.572, "alpha": 88.12, "beta": 89.51, "gamma": 61.28}, "sites": [["V", "1a", 0, 0, 0], ["V", "1a", 0.0073, 0.0062, 0.4883], ["V", "1a", 0.2976, 0.3724, 0.1596], ["V", "1a", 0.3248, 0.3466, 0.6648], ["V", "1a", 0.6417, 0.6897, 0.333], ["V", "1a", 0.6885, 0.6628, 0.821], ["O", "1a", 0.0941, 0.656, 0.0844], ["O", "1a", 0.2467, 0.8818, 0.3903], ["O", "1a", 0.9312, 0.5388, 0.7254], ["F", "1a", 0.064, 0.4758, 0.2861], ["F", "1a", 0.1288, 0.1323, 0.1195], ["F", "1a", 0.1874, 0.2234, 0.5468], ["F", "1a", 0.2582, 0.685, 0.5854], ["F", "1a", 0.387, 0.8237, 0.9413], ["F", "1a", 0.3938, 0.0069, 0.7453], ["F", "1a", 0.4619, 0.4734, 0.7838], ["F", "1a", 0.542, 0.5281, 0.2167], ["F", "1a", 0.5826, 0.0137, 0.2486], ["F", "1a", 0.6034, 0.1868, 0.0534], ["F", "1a", 0.7106, 0.3528, 0.4174], ["F", "1a", 0.7364, 0.1431, 0.6116], ["F", "1a", 0.7777, 0.8183, 0.4513], ["F", "1a", 0.8486, 0.8959, 0.8807], ["F", "1a", 0.9141, 0.3657, 0.9243]], "relaxed_in": "r²SCAN+U (U = 1 eV on V)", "starting_structure": "a calculated one from the Materials Project"}, "values": {"sites": {"V1": {"Vzz_1e21_V_per_m2": -11.0, "asymmetry": 0.16, "Vzz_axis": "along its bonds to F and O", "isotope": "51V", "quadrupole_coupling_size_MHz": 13.9, "highest_NQR_line_MHz": 2.97}, "V2": {"Vzz_1e21_V_per_m2": -1.84, "asymmetry": 0.22, "Vzz_axis": "towards a neighbouring O", "isotope": "51V", "quadrupole_coupling_size_MHz": 2.31, "highest_NQR_line_MHz": 0.493}, "V3": {"Vzz_1e21_V_per_m2": -1.5, "asymmetry": 0.89, "Vzz_axis": "at 83° to its shortest bond (to O)", "isotope": "51V", "quadrupole_coupling_size_MHz": 1.88, "highest_NQR_line_MHz": 0.369}, "V4": {"Vzz_1e21_V_per_m2": -11.0, "asymmetry": 0.14, "Vzz_axis": "along its bonds to F and O", "isotope": "51V", "quadrupole_coupling_size_MHz": 13.8, "highest_NQR_line_MHz": 2.96}, "V5": {"Vzz_1e21_V_per_m2": -10.8, "asymmetry": 0.08, "Vzz_axis": "along its bonds to F and O", "isotope": "51V", "quadrupole_coupling_size_MHz": 13.6, "highest_NQR_line_MHz": 2.92}, "V6": {"Vzz_1e21_V_per_m2": -1.21, "asymmetry": 0.84, "Vzz_axis": "at 82° to its shortest bond (to O)", "isotope": "51V", "quadrupole_coupling_size_MHz": 1.52, "highest_NQR_line_MHz": 0.302}, "O1": {"Vzz_1e21_V_per_m2": 0.56, "asymmetry": 0.5, "isotope": "17O", "quadrupole_coupling_size_MHz": 0.349, "highest_NQR_line_MHz": 0.1}, "O2": {"Vzz_1e21_V_per_m2": -0.72, "asymmetry": 0.37, "isotope": "17O", "quadrupole_coupling_size_MHz": 0.448, "highest_NQR_line_MHz": 0.131}, "O3": {"Vzz_1e21_V_per_m2": -0.7, "asymmetry": 0.95, "isotope": "17O", "quadrupole_coupling_size_MHz": 0.431, "highest_NQR_line_MHz": 0.115}, "F1": {"Vzz_1e21_V_per_m2": 10.7, "asymmetry": 0.31}, "F2": {"Vzz_1e21_V_per_m2": 10.7, "asymmetry": 0.1}, "F3": {"Vzz_1e21_V_per_m2": 11.4, "asymmetry": 0.3}, "F4": {"Vzz_1e21_V_per_m2": 11.1, "asymmetry": 0.25}, "F5": {"Vzz_1e21_V_per_m2": 9.88, "asymmetry": 0.43}, "F6": {"Vzz_1e21_V_per_m2": 10.7, "asymmetry": 0.12}, "F7": {"Vzz_1e21_V_per_m2": 10.8, "asymmetry": 0.29}, "F8": {"Vzz_1e21_V_per_m2": 11.0, "asymmetry": 0.19}, "F9": {"Vzz_1e21_V_per_m2": 9.42, "asymmetry": 0.29}, "F10": {"Vzz_1e21_V_per_m2": 11.6, "asymmetry": 0.3}, "F11": {"Vzz_1e21_V_per_m2": 10.8, "asymmetry": 0.07}, "F12": {"Vzz_1e21_V_per_m2": 9.51, "asymmetry": 0.09}, "F13": {"Vzz_1e21_V_per_m2": 10.9, "asymmetry": 0.32}, "F14": {"Vzz_1e21_V_per_m2": 11.1, "asymmetry": 0.13}, "F15": {"Vzz_1e21_V_per_m2": 11.4, "asymmetry": 0.09}}}, "ground_state": {"method": "r²SCAN+U", "program": "dft", "energy_above_hull_meV_per_atom": 0, "magnetic_order": "ferromagnetic", "kind_of_order_is_decided_in_this_method": false}, "notes_on_the_results": {"notes": ["By Löwdin's projections, V1's d orbitals hold 3.06 electrons, and dxy + dx²−y² − (dxz + dyz)/2 − dz² is −0.75, with z along the axis of Vzz; V4's d orbitals hold 3.05 electrons, and dxy + dx²−y² − (dxz + dyz)/2 − dz² is −0.71, with z along the axis of Vzz; V5's d orbitals hold 3.06 electrons, and dxy + dx²−y² − (dxz + dyz)/2 − dz² is −0.73, with z along the axis of Vzz. These counts move charge from anions to cations, so they compare only between sites with like neighbours, and to about 0.03 electron. A positive imbalance makes Vzz more positive, but uneven p orbitals, which aren't counted, often outweigh it.", "Where the asymmetry is near 1, Vzz's sign and axis say little.", "The remaining notes are on the crystal's structure and ground state.", "The magnetic order is undecided, since the lowest states are too close to rank with confidence.", "The gap depends on the order: in r²SCAN+U and on the same k-points, another state, with a net moment of 1.0 μB per formula unit, has a gap that is 0.12 eV wider.", "The electrons with a U may settle in several states, and this is the lowest that a search found in this cell."]}, "run_times": {"this_property": ["r²SCAN+U single point with electric field gradients (24 atoms, 140 k-points, spin-polarised): 1.9 min on 16 vCPUs (AMD EPYC).", "r²SCAN+U single point (24 atoms, 140 k-points, spin-polarised): 2.4 min on 16 vCPUs (AMD EPYC).", "Together these used 70 vCPU-minutes."]}}